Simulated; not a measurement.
{"formula": "Sc6Rh5Ga", "space_group": "Immm", "property": "optical response and colour of a metal", "method": {"name": "r²SCAN", "program": "dft", "known_error": "In our tests on 21 metals, its reflectance near 633 nm missed the measured one by 4 percentage points in the median, but by 19 to 28 in copper, TiN and AuAl₂, and in an earlier test by 38 in VN."}, "notes": ["The spectrum is that of independent particles, without local fields or spin–orbit coupling. The free electrons' damping isn't calculated, but taken as 0.1 eV. The transitions between bands are smeared by 0.1 eV, and their lifetimes, which would smooth peaks and dips, are left out.", "A reflectance is a flat surface's at normal incidence, and the colour is that of its mirror reflection in daylight. They and ε are means over polarisations. The film is free-standing and has that mean ε, and the sunlight is AM1.5G. The sphere is far smaller than the wavelength, and a value for a range is a mean over photon energy. The dip is the lowest clear local minimum from 390 to 750 nm, and its place is only rough.", "The lowest plasmon is taken as the first energy at which ε₁ rises through zero with an ε₂ under 2, or under 5 if that zero is sharp. The strongest peak of energy loss can lie far higher. Over 8 eV ε₁ often grazes zero, so the plasmon can be many eV wide, and another zero could have counted. Its energy hasn't been tested against measurement."], "values": {"unscreened_plasma_energy_of_free_electrons_eV": 3.7, "least_unscreened_plasma_energy_over_polarisations_eV": 3.19, "polarisation_of_plasmon_and_onset": "along c", "lowest_plasmon_eV": 11.55, "interband_onset_eV": null, "reflectance_percent": {"450 nm": 31, "550 nm": 38, "633 nm": 55, "650 nm": 58}, "permittivity_at_633_nm": {"ε1": -4.7, "ε2": 7.9}, "dip_in_reflectance": {"wavelength_nm": 480, "reflectance_percent": 29}, "interband_ε2": {"0.5 eV": 148, "0.75 eV": 64, "1 eV": 32, "1.25 eV": 19, "1.5 eV": 14, "2 eV": 7.5, "3 eV": 8.1, "5 eV": 12}, "plasmonic_quality_−ε1/ε2_at_633_nm": 0.59, "colour_CIELAB": {"L*": 70, "a*": 11, "b*": 13, "C*": 16}, "sunlight_absorbed_by_an_opaque_piece_percent": 39, "daylight_through_a_10_nm_film_percent": 50, "width_of_hyperbolic_range_eV": 0.0, "absorption_of_a_small_sphere_in_water_um2_per_um3": {"400 to 700 nm": 22, "700 to 1350 nm": 5.6}, "mean_interband_ε2_from_800_to_2500_nm": 45}, "structure": {"cell": {"a": 4.569, "b": 6.463, "c": 13.758}, "sites": [["Sc", "4g", 0, 0.2431, 0], ["Sc", "8l", 0, 0.2529, 0.3309], ["Rh", "2b", 0, 0.5, 0.5], ["Rh", "4i", 0, 0, 0.1669], ["Rh", "4j", 0.5, 0, 0.3341], ["Ga", "2c", 0.5, 0.5, 0]], "relaxed_in": "r²SCAN", "starting_structure": "a calculated one from the Alexandria database"}, "ground_state": {"method": "r²SCAN", "program": "dft", "energy_above_hull_meV_per_atom": 38, "magnetic_order": "none"}, "notes_on_the_results": {"notes": ["The free electrons' plasma energy is 3.70 eV (3.9 along a, 3.2 along b and 4.0 along c). The plasmon is given for light polarised along c, where the crystal conducts best. That polarisation's ε₁ first rises through zero at 2.32 eV, but with an ε₂ of 7.0 that is too damped to count as a plasmon. The lowest zero that is sharp, or has little loss, is the plasmon at 11.55 eV.", "Up to 8 eV, the mean ε₂ of the transitions between bands has a local peak of 19 at 4.3 eV. For light polarised along c, the ε₂ of the transitions between bands is already over 1 at 0.3 eV, the lowest energy that is looked at, so no onset is given. A clear window, in which it stays under 1 just above the plasmon, is looked for only where the plasmon lies under 5 eV.", "At 633 nm, depending on the polarisation, it reflects 53% along a, 58% along b and 53% along c, a contrast of 5 points.", "Between 0.5 and 5 eV, a small sphere of it in water absorbs with its most prominent peak at 2.11 eV, where its cross-section for each volume is 29 μm² per μm³ and ε is −2.3 + 7.1i for the polarisation that absorbs most. By 5 eV that cross-section has risen further, to 45. The sphere's plasmon needs ε₁ near −3.5 and a small ε₂."]}, "run_times": {"this_property": ["r²SCAN single point with independent-particle optics (12 atoms, 320 k-points, 160-point k-mesh for the optics, 200 bands, k·p interpolation between the k-points): 1.7 min on 4 vCPUs (AMD EPYC)."]}}